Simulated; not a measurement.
{"formula": "La2Zr2O5Te2", "space_group": "I4/mmm", "property": "Bader charges", "method": {"name": "r²SCAN+rVV10, with Bader's analysis of the density", "program": "our DFT code", "known_error": "In our tests on over 100 crystals, our DFT code's and VASP's mean charges of an element differed by 0.01 e in the median, and by about 0.3 e at most, in perchlorates, where our DFT code's match a calculation with all the electrons."}, "notes": ["Sites are numbered by element in the order of the structure's list, and are given only where an element's atoms differ by 0.05 e or more.", "A Bader charge is not an oxidation state: in a salt it's usually smaller, and in an alloy it also counts how the atoms share the space.", "Our own script averages the atoms' charges, and gives any maximum of the density on a bond between two like atoms of a non-metal or metalloid to those atoms.", "The values leave out spin–orbit coupling.", "The remaining notes are on the crystal's structure and ground state.", "The gap in r²SCAN+rVV10 is typically 20 to 30% too narrow, by our tests.", "With spin–orbit coupling a gap in r²SCAN+rVV10 is usually too narrow, so it needn't be nearer the real one than the gap without."], "structure": {"cell": {"a": 4.111, "c": 26.722}, "sites": [["La", "4e", 0, 0, 0.3493], ["Zr", "4e", 0, 0, 0.0728], ["O", "2a", 0, 0, 0], ["O", "8g", 0, 0.5, 0.0914], ["Te", "4e", 0, 0, 0.2009]], "relaxed_in": "r²SCAN+rVV10", "starting_structure": "a calculated one from the Alexandria database"}, "values": {"mean_charges_e": {"La": 1.88, "Zr": 2.61, "O": -1.35, "Te": -1.11}, "charges_of_unlike_sites_e": {"O1": -1.26, "O2": -1.38}, "mean_basin_volumes_Å3": {"La": 19.5, "Zr": 11.4, "O": 16.9, "Te": 37.2}}, "ground_state": {"method": "r²SCAN+rVV10", "program": "our DFT code", "energy_above_hull_meV_per_atom": 99, "magnetic_order": "none"}, "notes_on_the_results": {"notes": ["The basins leave out 2% of the cell, where the density is under 0.001 electrons per bohr³."]}, "run_times": {"this_property": ["Our DFT code, r²SCAN+rVV10 single point with Bader charges (11 atoms, 243 k-points): 23 s on 4 vCPUs (AMD EPYC)."]}}